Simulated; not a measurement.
{"formula": "V2OF5", "space_group": "P1", "property": "relaxed structure and formation energy", "method": {"name": "r²SCAN+U (U = 1 eV on V)", "program": "dft", "known_error": "On oxides and halides with a U in our tests, it missed measured formation enthalpies by 0.03 eV per atom and volumes by 1% on average. Its competing phases and elements may have used any of our builds. Put on one zero, their energies agreed within 0.13 meV per atom in nine of ten, but about one magnetic run in fifty ended in another state."}, "notes": ["A learned potential took the relaxation's first steps, and DFT finished it. No distortion of lower symmetry was looked for, except any that an order of spins or orbitals brings, so the crystal may be unstable against one.", "The hull is built from a list of measured and predicted phases of these elements, in the same method. Most of those were relaxed by a learned potential and then loosely by DFT, which in a few left the potential's cell as it was.", "The energies of the metals with a U, and of O₂, F₂ and Cl₂, each have a shift that is fitted to measured formation enthalpies.", "In our tests on fluorides of Cr and Co, the method favoured the metal's higher valence by about 0.2 eV per metal atom, which bears on the energy above the hull.", "A label such as V1 counts that element's sites, in the structure's order.", "The formation energy is relative to V's fitted energy, O₂'s fitted energy and F₂'s fitted energy.", "In our tests on five chlorides and bromides, the gap in r²SCAN with a U was up to 1.5 eV too narrow. We have tested no fluoride, whose gap may be several eV too narrow.", "r²SCAN+U can choose the wrong magnetic order, or give one to a crystal that really has none."], "caution": "Some of these results are doubtful; see the notes after them.", "structure": {"cell": {"a": 5.123, "b": 5.294, "c": 17.08, "alpha": 88.61, "beta": 81.42, "gamma": 61.59}, "sites": [["V", "1a", 0, 0, 0], ["V", "1a", 0.0113, 0.5441, 0.4957], ["V", "1a", 0.2596, 0.3679, 0.129], ["V", "1a", 0.2721, 0.9174, 0.6262], ["V", "1a", 0.5055, 0.2656, 0.7483], ["V", "1a", 0.5076, 0.7785, 0.2476], ["V", "1a", 0.7623, 0.133, 0.3773], ["V", "1a", 0.7674, 0.6521, 0.8778], ["O", "1a", 0.299, 0.0955, 0.1828], ["O", "1a", 0.3678, 0.0836, 0.7085], ["O", "1a", 0.7998, 0.8631, 0.4329], ["O", "1a", 0.859, 0.8189, 0.9625], ["F", "1a", 0.1863, 0.2352, 0.0354], ["F", "1a", 0.1938, 0.4393, 0.8391], ["F", "1a", 0.1927, 0.9511, 0.3363], ["F", "1a", 0.1888, 0.7467, 0.5359], ["F", "1a", 0.2531, 0.2153, 0.5592], ["F", "1a", 0.2347, 0.7106, 0.0671], ["F", "1a", 0.293, 0.6067, 0.689], ["F", "1a", 0.3258, 0.568, 0.2134], ["F", "1a", 0.3317, 0.3768, 0.4076], ["F", "1a", 0.3461, 0.8655, 0.9145], ["F", "1a", 0.6855, 0.4854, 0.7877], ["F", "1a", 0.6887, 0.2001, 0.0886], ["F", "1a", 0.696, 0.6906, 0.5857], ["F", "1a", 0.6927, 0.9896, 0.2836], ["F", "1a", 0.7464, 0.9652, 0.8138], ["F", "1a", 0.7393, 0.4555, 0.3122], ["F", "1a", 0.7935, 0.3375, 0.9384], ["F", "1a", 0.8307, 0.3335, 0.4602], ["F", "1a", 0.8306, 0.6119, 0.1594], ["F", "1a", 0.8516, 0.1312, 0.6625]], "relaxed_in": "r²SCAN+U (U = 1 eV on V)", "before_relaxation": {"source": "a calculated one from the Materials Project", "space_group": "P1", "cell": {"a": 5.078, "b": 5.29, "c": 16.885, "alpha": 88.44, "beta": 81.73, "gamma": 61.63}, "sites": [["V", "1a", 0, 0, 0], ["V", "1a", 0.0001, 0.558, 0.4938], ["V", "1a", 0.2587, 0.3684, 0.129], ["V", "1a", 0.268, 0.9241, 0.6262], ["V", "1a", 0.503, 0.2703, 0.7478], ["V", "1a", 0.5049, 0.7817, 0.2476], ["V", "1a", 0.7638, 0.1415, 0.3766], ["V", "1a", 0.7665, 0.6534, 0.8785], ["O", "1a", 0.2968, 0.0902, 0.1853], ["O", "1a", 0.3533, 0.0904, 0.7065], ["O", "1a", 0.8029, 0.8476, 0.4355], ["O", "1a", 0.8535, 0.8146, 0.9612], ["F", "1a", 0.1905, 0.2304, 0.0337], ["F", "1a", 0.1959, 0.4359, 0.841], ["F", "1a", 0.2045, 0.9402, 0.3393], ["F", "1a", 0.206, 0.7363, 0.5351], ["F", "1a", 0.2398, 0.223, 0.5553], ["F", "1a", 0.2433, 0.7037, 0.0667], ["F", "1a", 0.2806, 0.6153, 0.6895], ["F", "1a", 0.3271, 0.5628, 0.216], ["F", "1a", 0.3312, 0.3674, 0.4045], ["F", "1a", 0.3414, 0.8644, 0.9113], ["F", "1a", 0.6926, 0.4843, 0.7859], ["F", "1a", 0.6935, 0.1921, 0.0909], ["F", "1a", 0.6935, 0.7017, 0.5898], ["F", "1a", 0.7039, 0.9807, 0.2836], ["F", "1a", 0.7501, 0.9614, 0.8121], ["F", "1a", 0.7523, 0.4518, 0.3109], ["F", "1a", 0.7841, 0.3375, 0.9378], ["F", "1a", 0.8165, 0.3339, 0.4641], ["F", "1a", 0.8253, 0.6127, 0.1583], ["F", "1a", 0.8419, 0.134, 0.6583]]}}, "values": {"formation_energy_eV_per_atom": -3.038, "energy_above_hull_meV_per_atom": 0, "band_gap_eV": 1.33, "gap_is_direct": true, "least_direct_gap_eV": 1.33, "density_g_per_cm3": 3.51, "volume_Å3_per_atom": 12.57, "magnetic_order": "ferromagnetic", "kind_of_order_is_decided_in_this_method": true, "net_moment_μB_per_formula_unit": 3.0, "dimensions_of_bonding": 3, "is_polar": true, "nearest_neighbours_Å": {"V–O": 1.64, "V–F": 1.9}, "neighbours": {"V1, V3, V5 and V7": "1 O at 1.64 to 1.65 Å and 5 F at 1.92 to 2.04 Å [VOF₅ octahedron, uneven bonds, angles 82 to 100°]", "V2, V4, V6 and V8": "5 F at 1.90 to 2.00 Å and 1 O at 1.91 to 1.94 Å [VF₅O octahedron, angles 88 to 94°]", "O1, O2, O3 and O4": "2 V (1 at 1.64 to 1.65 and 1 at 1.91 to 1.94 Å) (155 to 158° apart)", "F1, F2, F3, F4, F5, F6, F7, F8, F9, F10, F11, F12, F13, F14, F15, F16, F17, F18, F19 and F20": "2 V at 1.90 to 2.04 Å (142 to 154° apart)"}, "shortest_distances_of_other_pairs_Å": {"V–V": 3.48}, "lowest_mixture_of_other_formulas": [{"formula": "V4OF11", "space_group": "C2", "share_of_atoms": 0.5, "formation_energy_eV_per_atom": -3.117, "structure_is_from": "the Materials Project"}, {"formula": "V4O3F9", "space_group": "P1", "share_of_atoms": 0.5, "formation_energy_eV_per_atom": -2.96, "structure_is_from": "the Materials Project"}], "energy_above_that_mixture_meV_per_atom": 0}, "notes_on_the_results": {"notes": ["Through its 1 O and 5 F, each V shares corners with 6 V (V–O/F–V 142 to 158°).", "Without a learned potential's first steps, DFT ends in a similar structure, which isn't clearly lower.", "Another structure of this formula, one from the Materials Project in space group P3_2, lies 2 meV per atom below the crystal, which counts as a tie, and has nearly the same volume.", "Occupations of the d shells' natural orbitals, out of 1 for each spin, with U = 1 eV on V: V1, majority 0.98, 0.37, 0.35, 0.30, 0.19 and minority 0.28, 0.18 × 2, 0.17, 0.07; V2, majority 0.94 × 2, 0.22, 0.20, 0.14 and minority 0.19, 0.18, 0.09, 0.08, 0.07; V3, majority 0.98, 0.37, 0.35, 0.30, 0.19 and minority 0.28, 0.18 × 2, 0.17, 0.07; V4, majority 0.94, 0.93, 0.22, 0.20, 0.14 and minority 0.19, 0.18, 0.09, 0.08, 0.07. Other sites are left out.", "The electrons with a U may settle in several states, and this is the lowest that a search found in this cell.", "The band gap is direct, at a point near k = (0.4, 0.34, 0.54). Both edges of the gap belong to the majority spin. The conduction bands are as low at the zone-boundary point k = (0.5, 0.5, 0.5), to within 0.01 eV. Here k is in the reciprocal axes of the conventional cell."]}, "run_times": {"relaxation_and_ground_state": ["The learned potential PET-OMat, first guess at the structure, which DFT may not use (32 atoms): 14 s on 4 vCPUs (Intel Xeon).", "r²SCAN+U single point, 128 runs: from 7 s (32 atoms, 16 k-points, spin-polarised, light settings) to 7.8 min (64 atoms, 36 k-points, spin-polarised, light settings) on 16 vCPUs, summing to 3.1 h.", "r²SCAN+U search for the lowest filling of the orbitals, 4 runs (32 atoms, 9 k-points, spin-polarised, light settings): 2.1 to 13 min each on 4 vCPUs (Intel Xeon), summing to 24 min.", "r²SCAN+U relaxation, 11 runs (spin-polarised): from 45 s (32 atoms, 30 k-points, 7 steps) to 5.6 min (32 atoms, 30 k-points, 14 steps) on 16 vCPUs, summing to 33 min.", "r²SCAN+U single point with band energies, 2 runs (32 atoms, 112 k-points, spin-polarised): 66 s (bands at 70 k-points) and 2.4 min (bands at 38 k-points) on 16 vCPUs.", "Together these used 61 vCPU-hours."]}}